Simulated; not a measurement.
{"formula": "SbAs3Se6", "space_group": "P2_1/m", "property": "point defect", "of": {"defect": "N on Se's site", "site": ["Se", "2e", 0.6041, 0.25, 0.437]}, "method": {"name": "HSE06 supercell at one k-point, with the atoms held where r²SCAN+rVV10 left them after a search in PBEsol, and corrected for its size", "program": "VASP 6.6.1, with our DFT code for the band gap and the permittivities, and pydefect 0.10.1 for the correction", "known_error": "Only two deep acceptors' levels were checked, which were 0.06 and 0.13 eV deeper than measured."}, "notes": ["Only the nearest neighbours are listed, so longer bonds may be left out.", "A shallow level's depth isn't the hybrid's own, since the model takes its mass and permittivity from the study in r²SCAN.", "The remaining notes are on the crystal's structure and ground state.", "Without spin–orbit coupling, a narrow gap in r²SCAN+rVV10 of a compound of Sb, Te, Hg or Tl can be too wide as well as too narrow."], "caution": "Some of these results are doubtful; see the notes after them.", "values": {"host_band_gap_eV": 0.94, "stable_charges": [0, -1], "transition_levels": [{"charges": "0/-1", "above_valence_band_eV": 0.0, "below_conduction_band_eV": 0.94, "kind": "shallow acceptor"}]}, "structure": {"cell": {"a": 11.642, "b": 3.809, "c": 12.126, "beta": 107.32}, "sites": [["Sb", "2e", 0.1679, 0.25, 0.4781], ["As", "2e", 0.3645, 0.25, 0.947], ["As", "2e", 0.5882, 0.25, 0.6299], ["As", "2e", 0.9143, 0.25, 0.1488], ["Se", "2e", 0.14, 0.25, 0.9928], ["Se", "2e", 0.2532, 0.25, 0.2959], ["Se", "2e", 0.5602, 0.25, 0.8944], ["Se", "2e", 0.6041, 0.25, 0.437], ["Se", "2e", 0.7385, 0.25, 0.2149], ["Se", "2e", 0.984, 0.25, 0.6312]], "relaxed_in": "r²SCAN+rVV10", "starting_structure": "a calculated one from the Alexandria database"}, "ground_state": {"method": "r²SCAN+rVV10", "program": "our DFT code", "energy_above_hull_meV_per_atom": 27, "magnetic_order": "none"}, "notes_on_the_results": {"notes": ["Charges from +1 to −1 were calculated, in a supercell of 60 atoms whose images lie 11.4 Å apart. There, at one mean-value k-point, away from Γ, VASP relaxed ten defect structures with PBEsol, and then, with r²SCAN+rVV10, the best at each charge that the defect held. A relaxation stops, often at its first step in the second functional, once it is predicted to gain under 4 meV more in the first or 8 meV in the second, and that gain is counted. One that runs out of steps may have up to 50 meV left. The size correction (after Kumagai and Oba) uses a static permittivity of 16 to 118 by axis. Of three sites it is on the one that is lowest at a charge of −1, by 0.16 and 0.22 eV in PBEsol. Its other charges were started only there, and on another site its levels may differ. Of the six sites that Se has, only three were calculated.", "VASP then ran HSE06 on two of the defect's structures and on the perfect cell, with the atoms held. Those are the states that were stable in r²SCAN or might become so, and the hybrid hasn't tested any other charge. The valence-band top is the perfect cell's highest level, moved by r²SCAN's step from its k-point to the true top, and the gap of 0.9 eV is HSE06's by our DFT code. These values leave out spin–orbit coupling, which narrows the ground state's gap by 0.02 eV.", "As the Fermi level rises through the gap, the defect's charge goes from 0 to −1. (0/−1) is shallow: no deeper state of its hole was found, and a hydrogen-like model with a calculated band mass of 0.57 free-electron masses binds it by under 0.01 eV. No positive state was found to be stable in the gap.", "Counting from the valence-band top, the study from r²SCAN+rVV10's energies, in the same gap, has (0/−1) shallow, under 0.01 eV from the valence-band top by a hydrogen-like model.", "At a charge of −1, it has 3 As at 1.89 to 1.98 Å, where Se had 3 As at 2.40 to 2.87 Å, and lies 0.8 Å off the site.", "In HSE06 some of the charge is in a band at a charge of 0, so that state is left out.", "These further numbers aren't settled. A state at a charge of 0 isn't counted, since some of the charge is in a band. If it is counted, then by HSE06's own states, at 0 and −1, (0/−1) lies 0.11 eV inside the valence band. The energy of so spread a hole depends on the cell. At its one k-point, the perfect crystal's highest filled level lies 0.25 eV below the valence-band top, and the hole gains up to 0.08 eV by exchange with itself."]}, "run_times": {"this_property": ["Our DFT code, r²SCAN single point (20 atoms, 18 k-points): 13 s on 4 vCPUs (AMD EPYC).", "Our DFT code, r²SCAN single point (20 atoms, 72 k-points): 13 s on 16 vCPUs (AMD EPYC).", "Our DFT code, r²SCAN single point with band energies, 3 runs (20 atoms, 48 k-points): from 11 s (bands at 24 k-points) to 31 s (bands at 92 k-points) on 16 vCPUs (AMD EPYC), summing to 55 s.", "Our DFT code, r²SCAN single point with band energies (20 atoms, 42 k-points, bands at 4 k-points): 30 s on 4 vCPUs (AMD EPYC).", "Our DFT code, HSE06 single point with band energies (20 atoms, 36 k-points, bands at 5 k-points): 81 min on 32 vCPUs (AMD EPYC).", "Our DFT code, r²SCAN DFPT Γ-point phonons, permittivity and Born charges with their ground state (20 atoms, 72 k-points, further k-points of its own for the field's response): 9.3 min on 16 vCPUs (AMD EPYC).", "Our DFT code, r²SCAN DFPT Γ-point phonons with their ground state (20 atoms, 320 k-points): 11 min on 16 vCPUs (AMD EPYC).", "pydefect, finite-size charge corrections, 10 runs: 2 to 3 s each on 4 vCPUs, summing to 26 s.", "Its runs, timed or not, include those on the perfect crystal, and the semilocal search for the defect's structures."]}}